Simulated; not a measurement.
{"material": "BaSn₀.₂₅Ti₀.₇₅O₃/AgNbO₃ on GdScO₃(001)", "family": "junctions of perovskite oxides", "design": {"substrate": "GdScO3", "face": "001", "first": "BaSn0.25Ti0.75O3", "second": "AgNbO3"}, "junction": "BaSn₀.₂₅Ti₀.₇₅O₃/AgNbO₃ on GdScO₃(001)", "structure": "perovskite", "substrate": "GdScO₃", "face": "(001)", "method": {"program": "dft", "version": "0.2.0 for most permittivities and relaxations of superlattices", "settings": "PAW at 520 eV. Each layer is relaxed in r²SCAN as a strained bulk crystal. Its band edges are those of a dielectric-dependent hybrid, which is PBE0 with its share of exact exchange set once to the inverse of the layer's electronic permittivity in r²SCAN. r²SCAN adds the shifts from a finer k-mesh and from spin–orbit coupling. The potentials at the atoms of an r²SCAN superlattice line up the two layers, whose middles are held while the interfaces relax, and the barriers are the mean of its two interfaces'."}, "check_against_measurements": {"summary": "The barrier for holes was compared with five measured junctions (Schafranek et al., 2011; Treske et al., 2015; Baniecki et al., 2017; Kim et al., 2019; Hoffmann et al., 2026), which are too few for a verdict. Two of the five are photoemission values that their authors think 0.3 and 0.4 eV too small, and two more junctions were left out since laboratories disagree. Its mean error was 0.58 eV in a value, more than the measured values' mean size of 0.34 eV, and 0.43 eV in a change between two junctions, which beats predicting no change (0.73 eV) only through one of the five. Two barriers calculated as 1.1 eV were measured as 0.16 and 0.30 eV, and one calculated as −0.54 eV as 0.15 eV. HSE06, which hadn't been chosen beforehand, did better on the same five, with 0.37 eV in a value and 0.16 eV in a change. The barrier for electrons did worse than predicting no change, with a mean error of 1.2 eV on six junctions, whose values were derived from valence offsets and gaps, or from tunnelling fits that their authors call underestimates (Kim et al., 2017 and 2019; Cho et al., 2021). Alloys and the gaps are unchecked.", "properties": {"barrier for holes": {"bar": "missed, with too few cases, an error in a change of 0.43 eV, against a bar of 0.35 and 0.73 for predicting no change, and an error in a value of 0.58 eV, against a bar of 0.17", "least_change_taken_as_resolved": "0.75 eV"}}, "failed": {"barrier for electrons": "an error in a change of 0.83 eV, against a bar of 0.13 and 0.27 for predicting no change"}}, "warnings": "An alloy is one small ordered cell, the interfaces are undoped, and the atoms don't vibrate. Whether a layer could be grown, or would relax its strain, separate or take another structure, is untested. Each bulk layer keeps a centre of inversion, so a ferroelectric is calculated unpolarised. The superlattice's free planes can polarise. In five junctions with a titanate, barring their moves in the plane changed the r²SCAN line-up by up to 0.05 eV. Relaxed in the DFT code's r²SCAN, eleven alloys' lattice constants lay from 0.1% below to 0.8% above the interpolated ones, so an alloy's strains can be out by that much. Two B cations in equal amounts are in rock-salt order, whose gap may be far from a random alloy's. The layers share an AO plane at one interface and a BO₂ plane at the other, and the barriers are the mean of the two. Those planes leave no charge even where the cations' valences differ, so any electron gas is left out.", "definitions": "The barrier for electrons is the second layer's conduction edge less the first's, and that for holes is the first's valence edge less the second's. Of the four methods, the last is the result, and the only one that the check against measurements speaks of. The substrate only sets the lattice in the plane. Strain is positive under tension, against a lattice that in an alloy is interpolated linearly between calculated ones.", "barriers_from_the_first_layer_into_the_second_eV": {"r²SCAN": {"electrons": -0.364, "holes": -0.352}, "HSE06": {"electrons": -0.501, "holes": -0.272}, "dielectric-dependent hybrid": {"electrons": -0.566, "holes": -0.575}, "that hybrid with spin–orbit coupling": {"electrons": -0.565, "holes": -0.688}}, "calculated_alignment": "straddling (type I)", "layers": [{"material": "BaSn₀.₂₅Ti₀.₇₅O₃", "is_an_ordered_model_of_an_alloy": true, "strains_along_the_cell_vectors_in_the_plane_percent": [-1.69, -1.69], "principal_strains_in_the_plane_percent": [-1.69, -1.69], "strain_along_the_growth_percent": 1.28, "mean_bonds_A": {"Sn–O": 2.054, "Ti–O": 1.982}, "mean_B_O_B_angles_degrees": {"in the plane": 180.0, "across the plane": 180.0}, "electronic_permittivity_r2scan": 5.36, "share_of_exact_exchange": 0.186, "orbitals_of_the_edges_r2scan": {"valence": {"O 2p": 1.0}, "conduction": {"Ti 3d": 1.0}}, "gap_eV": {"r²SCAN": 2.289, "HSE06": 3.36, "dielectric-dependent hybrid": 3.522, "that hybrid with spin–orbit coupling": 3.521}, "structure_before_relaxing_A": {"symbols": ["O", "O", "O", "O", "O", "O", "O", "O", "O", "O", "O", "O", "Sn", "Ti", "Ti", "Ti", "Ba", "Ba", "Ba", "Ba"], "cell": [[5.601, 0.0, 0.0], [0.0, 5.601, 0.0], [0.0, 0.0, 8.139575]], "positions": [[1.260225, 1.540275, -0.203484], [4.060725, 1.260225, 0.203484], [1.540275, 4.340775, -0.203484], [4.340775, 4.060725, 0.203484], [0.280058, 0.0, 2.034894], [2.520442, 2.8005, 2.034894], [1.260225, 1.540275, 4.273271], [4.060725, 1.260225, 3.866304], [1.540275, 4.340775, 4.273271], [4.340775, 4.060725, 3.866304], [-0.280058, 0.0, 6.104682], [3.080558, 2.8005, 6.104682], [0.0, 0.0, 0.0], [2.8005, 2.8005, 0.0], [0.0, 0.0, 4.069788], [2.8005, 2.8005, 4.069788], [2.8005, 0.0, 2.034894], [0.0, 2.8005, 2.034894], [2.8005, 0.0, 6.104682], [0.0, 2.8005, 6.104682]]}, "structure_after_relaxing_A": {"symbols": ["O", "O", "O", "O", "O", "O", "O", "O", "O", "O", "O", "O", "Sn", "Ti", "Ti", "Ti", "Ba", "Ba", "Ba", "Ba"], "cell": [[5.601, 0.0, 0.0], [0.0, 5.601, 0.0], [8.9e-05, -9.3e-05, 8.160263]], "positions": [[1.43617, 1.436419, 8.160248], [4.164484, 1.436073, -1.4e-05], [1.436605, 4.164834, 8.160277], [4.16492, 4.164488, 1.5e-05], [-2e-06, -1.3e-05, 2.099733], [2.80052, 2.800516, 2.064809], [1.400553, 1.40032, 4.080154], [4.200697, 1.400458, 4.080122], [1.400392, 4.200449, 4.08014], [4.200536, 4.200587, 4.080108], [5.601091, -8.1e-05, 6.060529], [2.800569, 2.800391, 6.095454], [-0.0, 0.0, -0.0], [2.8005, 2.8005, -0.0], [4.5e-05, -4.7e-05, 4.080131], [2.800545, 2.800453, 4.080131], [2.800496, 5e-06, 2.072583], [3.9e-05, 2.800468, 2.072534], [2.800593, -9.8e-05, 6.08768], [5.1e-05, 2.800439, 6.087729]]}}, {"material": "AgNbO₃", "is_an_ordered_model_of_an_alloy": false, "strains_along_the_cell_vectors_in_the_plane_percent": [0.83, 0.83], "principal_strains_in_the_plane_percent": [0.83, 0.83], "strain_along_the_growth_percent": -0.5, "mean_bonds_A": {"Nb–O": 1.998}, "mean_B_O_B_angles_degrees": {"in the plane": 162.3, "across the plane": 159.2}, "electronic_permittivity_r2scan": 7.08, "share_of_exact_exchange": 0.141, "orbitals_of_the_edges_r2scan": {"valence": {"O 2p": 0.445, "Ag 4d": 0.551}, "conduction": {"Nb 4d": 0.999}}, "gap_eV": {"r²SCAN": 1.574, "HSE06": 2.587, "dielectric-dependent hybrid": 2.381, "that hybrid with spin–orbit coupling": 2.268}, "structure_before_relaxing_A": {"symbols": ["O", "O", "O", "O", "O", "O", "O", "O", "O", "O", "O", "O", "Nb", "Nb", "Nb", "Nb", "Ag", "Ag", "Ag", "Ag"], "cell": [[5.601, 0.0, 0.0], [0.0, 5.601, 0.0], [0.0, 0.0, 7.817224]], "positions": [[1.260225, 1.540275, -0.19543], [4.060725, 1.260225, 0.19543], [1.540275, 4.340775, -0.19543], [4.340775, 4.060725, 0.19543], [0.280052, 0.0, 1.954306], [2.520448, 2.8005, 1.954306], [1.540275, 1.260225, 4.104042], [4.340775, 1.540275, 3.713183], [1.260225, 4.060725, 4.104042], [4.060725, 4.340775, 3.713183], [-0.280052, 0.0, 5.862918], [3.080552, 2.8005, 5.862918], [0.0, 0.0, 0.0], [2.8005, 2.8005, 0.0], [0.0, 0.0, 3.908612], [2.8005, 2.8005, 3.908612], [2.8005, 0.0, 1.954306], [0.0, 2.8005, 1.954306], [2.8005, 0.0, 5.862918], [0.0, 2.8005, 5.862918]]}, "structure_after_relaxing_A": {"symbols": ["O", "O", "O", "O", "O", "O", "O", "O", "O", "O", "O", "O", "Nb", "Nb", "Nb", "Nb", "Ag", "Ag", "Ag", "Ag"], "cell": [[5.601, 0.0, 0.0], [0.0, 5.601, 0.0], [0.0, 0.13183, 7.816715]], "positions": [[1.270894, 1.658615, 7.567865], [4.071394, 1.273714, 0.24885], [1.529606, 4.459115, 7.567865], [4.330106, 4.074214, 0.24885], [0.358143, 0.032957, 1.954179], [2.442357, 2.833457, 1.954179], [1.529606, 1.339629, 4.157207], [4.330106, 1.5927, 3.659507], [1.270894, 4.140129, 4.157207], [4.071394, 4.3932, 3.659507], [5.242857, 0.098872, 5.862536], [3.158643, 2.899372, 5.862536], [0.0, 0.0, -0.0], [2.8005, 2.8005, 0.0], [0.0, 0.065915, 3.908357], [2.8005, 2.866415, 3.908357], [2.80494, 0.032957, 1.954179], [-0.00444, 2.833457, 1.954179], [2.79606, 0.098872, 5.862536], [0.00444, 2.899372, 5.862536]]}}], "superlattice": {"thicknesses_A": {"AgNbO₃": 21.5, "BaSn₀.₂₅Ti₀.₇₅O₃": 26.5}, "atoms_held": [1, 3, 6, 8, 11, 14, 17, 20, 23, 26, 29, 31, 34, 36, 39, 42, 45, 48, 51, 53, 56, 59, 63, 66, 70, 73, 76, 79, 82, 85, 89, 92, 95, 98, 102, 105, 108, 111, 115, 118], "structure_before_relaxing_A": {"symbols": ["O", "O", "O", "O", "O", "O", "O", "O", "O", "O", "O", "O", "O", "O", "O", "O", "O", "O", "O", "O", "O", "O", "O", "O", "O", "O", "O", "O", "O", "O", "O", "O", "O", "Nb", "Nb", "Nb", "Nb", "Nb", "Nb", "Nb", "Nb", "Nb", "Nb", "Nb", "Ag", "Ag", "Ag", "Ag", "Ag", "Ag", "Ag", "Ag", "Ag", "Ag", "Ag", "O", "O", "O", "O", "O", "O", "O", "O", "O", "O", "O", "O", "O", "O", "O", "O", "O", "O", "O", "O", "O", "O", "O", "O", "O", "O", "O", "O", "O", "O", "O", "O", "O", "O", "O", "O", "O", "O", "O", "Sn", "Sn", "Sn", "Ti", "Ti", "Ti", "Ti", "Ti", "Ti", "Ti", "Ti", "Ti", "Ti", "Ba", "Ba", "Ba", "Ba", "Ba", "Ba", "Ba", "Ba", "Ba", "Ba", "Ba", "Ba", "Ba"], "cell": [[5.601, 0.0, 0.0], [0.0, 5.601, 0.0], [0.000289, 0.36223, 48.016821]], "positions": [[1.271183, 1.889016, 47.767971], [1.270894, 1.658615, 7.567865], [1.270894, 1.790445, 15.38458], [4.071394, 1.405544, 8.065565], [4.071394, 1.537374, 15.88228], [1.529895, 4.689516, 47.767971], [1.529606, 4.459115, 7.567865], [1.529606, 4.590945, 15.38458], [4.330106, 4.206044, 8.065565], [4.330106, 4.337874, 15.88228], [0.358143, 0.032957, 1.954179], [0.358143, 0.164787, 9.770894], [0.358143, 0.296617, 17.587609], [2.442357, 2.833457, 1.954179], [2.442357, 2.965287, 9.770894], [2.442357, 3.097117, 17.587609], [1.529606, 1.339629, 4.157207], [1.529606, 1.471459, 11.973922], [1.529606, 1.603289, 19.790637], [4.330106, 1.5927, 3.659507], [4.330106, 1.72453, 11.476222], [4.330106, 1.85636, 19.292937], [1.270894, 4.140129, 4.157207], [1.270894, 4.271959, 11.973922], [1.270894, 4.403789, 19.790637], [4.071394, 4.3932, 3.659507], [4.071394, 4.52503, 11.476222], [4.071394, 4.65686, 19.292937], [5.242857, 0.098872, 5.862536], [5.242857, 0.230702, 13.679251], [3.158643, 2.899372, 5.862536], [3.158643, 3.031202, 13.679251], [3.158643, 3.163032, 21.495966], [0.0, 0.0, 0.0], [5.601, 0.13183, 7.816715], [5.601, 0.26366, 15.63343], [2.8005, 2.93233, 7.816715], [2.8005, 3.06416, 15.63343], [5.601, 0.065915, 3.908357], [5.601, 0.197745, 11.725072], [5.601, 0.329575, 19.541787], [2.8005, 2.866415, 3.908357], [2.8005, 2.998245, 11.725072], [2.8005, 3.130075, 19.541787], [2.80494, 0.032957, 1.954179], [2.80494, 0.164787, 9.770894], [2.80494, 0.296617, 17.587609], [5.59656, 2.833457, 1.954179], [5.59656, 2.965287, 9.770894], [5.59656, 3.097117, 17.587609], [2.79606, 0.098872, 5.862536], [2.79606, 0.230702, 13.679251], [0.00444, 2.899372, 5.862536], [0.00444, 3.031202, 13.679251], [0.00444, 3.163032, 21.495966], [1.436103, 1.799021, 23.536017], [1.436192, 1.798928, 31.69628], [1.436281, 1.798835, 39.856543], [4.164506, 1.798582, 23.536018], [4.164595, 1.798489, 31.696281], [4.164684, 1.798396, 39.856544], [4.164773, 1.798303, 48.016807], [1.436538, 4.527436, 23.536046], [1.436627, 4.527343, 31.696309], [1.436716, 4.52725, 39.856572], [4.164942, 4.526997, 23.536047], [4.165031, 4.526904, 31.69631], [4.16512, 4.526811, 39.856573], [4.16492, 4.164488, 1.5e-05], [5.60102, 0.362496, 25.635765], [5.601109, 0.362403, 33.796028], [5.601198, 0.36231, 41.956291], [2.800542, 3.163025, 25.600841], [2.800631, 3.162932, 33.761104], [2.80072, 3.162839, 41.921367], [1.400575, 1.762829, 27.616186], [1.400664, 1.762736, 35.776449], [1.400753, 1.762643, 43.936712], [4.200719, 1.762967, 27.616154], [4.200808, 1.762874, 35.776417], [4.200897, 1.762781, 43.93668], [1.400414, 4.562958, 27.616172], [1.400503, 4.562865, 35.776435], [1.400592, 4.562772, 43.936698], [4.200558, 4.563096, 27.61614], [4.200647, 4.563003, 35.776403], [4.200736, 4.56291, 43.936666], [5.601024, 0.362521, 21.436298], [5.601113, 0.362428, 29.596561], [5.601202, 0.362335, 37.756824], [0.000291, 0.362242, 45.917087], [2.800591, 3.1629, 29.631486], [2.80068, 3.162807, 37.791749], [2.800769, 3.162714, 45.952012], [5.601022, 0.362509, 23.536032], [5.601111, 0.362416, 31.696295], [5.6012, 0.362323, 39.856558], [2.800522, 3.163009, 23.536032], [2.800611, 3.162916, 31.696295], [2.8007, 3.162823, 39.856558], [2.8005, 2.8005, 0.0], [5.601067, 0.362462, 27.616163], [5.601156, 0.362369, 35.776426], [5.601245, 0.362276, 43.936689], [2.800567, 3.162962, 27.616163], [2.800656, 3.162869, 35.776426], [2.800745, 3.162776, 43.936689], [2.800518, 0.362514, 25.608615], [2.800607, 0.362421, 33.768878], [2.800696, 0.362328, 41.929141], [5.601061, 3.162977, 25.608566], [5.60115, 3.162884, 33.768829], [5.601239, 3.162791, 41.929092], [2.800526, 0.362504, 21.463449], [2.800615, 0.362411, 29.623712], [2.800704, 0.362318, 37.783975], [2.800793, 0.362225, 45.944238], [5.601073, 3.162948, 29.623761], [5.601162, 3.162855, 37.784024], [5.601251, 3.162762, 45.944287]]}, "structure_after_relaxing_A": {"symbols": ["O", "O", "O", "O", "O", "O", "O", "O", "O", "O", "O", "O", "O", "O", "O", "O", "O", "O", "O", "O", "O", "O", "O", "O", "O", "O", "O", "O", "O", "O", "O", "O", "O", "Nb", "Nb", "Nb", "Nb", "Nb", "Nb", "Nb", "Nb", "Nb", "Nb", "Nb", "Ag", "Ag", "Ag", "Ag", "Ag", "Ag", "Ag", "Ag", "Ag", "Ag", "Ag", "O", "O", "O", "O", "O", "O", "O", "O", "O", "O", "O", "O", "O", "O", "O", "O", "O", "O", "O", "O", "O", "O", "O", "O", "O", "O", "O", "O", "O", "O", "O", "O", "O", "O", "O", "O", "O", "O", "O", "Sn", "Sn", "Sn", "Ti", "Ti", "Ti", "Ti", "Ti", "Ti", "Ti", "Ti", "Ti", "Ti", "Ba", "Ba", "Ba", "Ba", "Ba", "Ba", "Ba", "Ba", "Ba", "Ba", "Ba", "Ba", "Ba"], "cell": [[5.601, 0.0, 0.0], [0.0, 5.601, 0.0], [0.000289, 0.36223, 48.016821]], "positions": [[1.428022, 1.771757, 47.878166], [1.270894, 1.658615, 7.567865], [1.20037, 1.853137, 15.423442], [4.071394, 1.405544, 8.065565], [3.988714, 1.432931, 15.877755], [1.43463, 4.553467, 47.891213], [1.529606, 4.459115, 7.567865], [1.611064, 4.655608, 15.359925], [4.330106, 4.206044, 8.065565], [4.446632, 4.228836, 15.822471], [0.23555, 0.013031, 1.970071], [0.358143, 0.164787, 9.770894], [0.296416, 0.268096, 17.568222], [2.568114, 2.773586, 1.946508], [2.442357, 2.965287, 9.770894], [2.551624, 3.230067, 17.547416], [1.641409, 1.238394, 4.114575], [1.529606, 1.471459, 11.973922], [1.620347, 1.554366, 19.562428], [4.470152, 1.710557, 3.696908], [4.330106, 1.72453, 11.476222], [4.38044, 1.911493, 19.367925], [1.20365, 4.041601, 4.101998], [1.270894, 4.271959, 11.973922], [1.241724, 4.379713, 19.757336], [3.979297, 4.512074, 3.684486], [4.071394, 4.52503, 11.476222], [4.040355, 4.739283, 19.423817], [5.259278, 0.104288, 5.857166], [5.242857, 0.230702, 13.679251], [3.131007, 2.896047, 5.85902], [3.158643, 3.031202, 13.679251], [2.970938, 3.109556, 21.484917], [-0.063711, 0.001679, 0.041667], [5.601, 0.13183, 7.816715], [5.640007, 0.056932, 15.602868], [2.8005, 2.93233, 7.816715], [2.787723, 2.861054, 15.648252], [5.811622, 0.035998, 3.960082], [5.601, 0.197745, 11.725072], [5.49964, 0.368125, 19.480775], [3.030573, 2.908047, 3.87267], [2.8005, 2.998245, 11.725072], [2.669973, 3.131163, 19.583387], [2.836127, 0.102583, 1.88303], [2.80494, 0.164787, 9.770894], [2.791697, 0.197912, 17.548307], [5.649121, 2.820533, 1.865215], [5.59656, 2.965287, 9.770894], [5.593079, 3.053063, 17.598754], [2.844957, 0.116324, 5.89929], [2.79606, 0.230702, 13.679251], [0.040836, 2.866873, 5.869621], [0.00444, 3.031202, 13.679251], [-0.052168, 3.159474, 21.704384], [1.436167, 1.788448, 23.56989], [1.436192, 1.798928, 31.69628], [1.429159, 1.794777, 39.862374], [4.142056, 1.765282, 23.646816], [4.164595, 1.798489, 31.696281], [4.16477, 1.794922, 39.866825], [4.208611, 1.763328, 48.037439], [1.43372, 4.514733, 23.528096], [1.436627, 4.527343, 31.696309], [1.429214, 4.530666, 39.86278], [4.154944, 4.524519, 23.607008], [4.165031, 4.526904, 31.69631], [4.164923, 4.530325, 39.86713], [4.218808, 4.183295, 0.033752], [5.620006, 0.331621, 25.666628], [5.601109, 0.362403, 33.796028], [5.590285, 0.362539, 41.971676], [2.782604, 3.155556, 25.599918], [2.800631, 3.162932, 33.761104], [2.780772, 3.161907, 41.890885], [1.392945, 1.716439, 27.637181], [1.400664, 1.762736, 35.776449], [1.344124, 1.746, 43.960003], [4.208948, 1.715718, 27.625599], [4.200808, 1.762874, 35.776417], [4.156275, 1.76662, 43.936159], [1.414219, 4.507855, 27.642815], [1.400503, 4.562865, 35.776435], [1.34404, 4.576863, 43.957805], [4.185107, 4.508171, 27.631389], [4.200647, 4.563003, 35.776403], [4.155749, 4.557463, 43.933522], [5.52669, 0.449934, 21.470208], [5.59872, 0.345543, 29.60671], [5.601202, 0.362335, 37.756824], [-0.047262, 0.357239, 46.007431], [2.803024, 3.14844, 29.63577], [2.80068, 3.162807, 37.791749], [2.817336, 3.165533, 45.910237], [5.596072, 0.354426, 23.544261], [5.601111, 0.362416, 31.696295], [5.59837, 0.362256, 39.849577], [2.812561, 3.141988, 23.6514], [2.800611, 3.162916, 31.696295], [2.797081, 3.162659, 39.900991], [2.679058, 2.806114, 0.081913], [5.603092, 0.436232, 27.619254], [5.601156, 0.362369, 35.776426], [5.65809, 0.362422, 43.91265], [2.799176, 3.234009, 27.670399], [2.800656, 3.162869, 35.776426], [2.866885, 3.163996, 43.99562], [2.799259, 0.36226, 25.638383], [2.800607, 0.362421, 33.768878], [2.804847, 0.362332, 41.925349], [5.603321, 3.165611, 25.603947], [5.60115, 3.162884, 33.768829], [5.605827, 3.162612, 41.926626], [2.771134, 0.325982, 21.625819], [2.801012, 0.373061, 29.64167], [2.800704, 0.362318, 37.783975], [2.790214, 0.362871, 45.952776], [5.60058, 3.170721, 29.638674], [5.601162, 3.162855, 37.784024], [5.588321, 3.162468, 45.956712]]}}, "run_times": ["r²SCAN relaxation of a strained layer in the DFT code, 4 runs (20 atoms): 22 to 51 s each on 16 vCPUs (AMD EPYC, Intel Xeon).", "r²SCAN bands and permittivity of a strained layer in the DFT code (20 atoms): 678 s on 16 vCPUs (Intel Xeon).", "r²SCAN, HSE06, dielectric-dependent hybrid and spin–orbit levels of a strained layer in the DFT code, 2 runs (20 atoms): 158 to 240 s each on 16 vCPUs (AMD EPYC, Intel Xeon).", "r²SCAN bands and permittivity of a strained layer in the DFT code (20 atoms): 78 s on 16 vCPUs (AMD EPYC).", "r²SCAN relaxation of the superlattice (120 atoms): 367 s on 16 vCPUs (Intel Xeon)."]}